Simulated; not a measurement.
{"stack_from_the_bottom_up": "PtSi(010) | about 3 O atoms per nm² | PtSi(010)", "subject": "The electrical resistance and the adhesion of a join that holds foreign atoms, such as an etch, a precursor or the air leaves, as at the floor of a via in a chip's wiring.", "series": ["Conductors on both sides of about 3 O atoms per nm² (what changes is the conductor)", "O between two crystals of PtSi(010) (what changes is its amount)"], "method": {"structure": "Plane-wave PAW r²SCAN in our DFT code, at 0 K, with a smooth cutoff centred on 570 eV and no spin–orbit coupling. The slab has 118 atoms and 67 Å², with vacuum beyond it and a dipole correction. Its crystals share one plane lattice, at which each bulk was relaxed along the normal. Each lead's outer planes keep that bulk's spacing, and the upper ones move as one block. The rest was relaxed with 12 k-points in the plane and 0.2 eV of Gaussian smearing, without spin.", "search": "The learned potentials PET-MAD-XS and PET-MAD proposed forms, in 1,890 relaxations and short anneals. Those varied each crystal's translation and twin, the foreign atoms' places, those of a compound's unlike atoms, and the number of each lead's atoms at its face (by whole formula units), which come from or go to its bulk. The first, independent searches ended 0.00, 0.03, 0.26 and 0.26 J/m² over PET-MAD's lowest, and others went on from their forms, so a lower one may well exist. r²SCAN relaxed 13 forms, and the lowest that kept both leads' crystals whole is given. The faces, their orientation and the repeat were chosen, and the foreign atoms were kept at the join and from forming a gas's molecules, so their loss wasn't tried.", "resistance": "Landauer transmission at zero bias between two semi-infinite perfect crystals, from plane-wave PAW DFT in our DFT code, in r²SCAN, PBEsol, LAK (the meta-GGA of Lebeda, Aschebrock and Kümmel) and PBEsol+SOC (with spin–orbit coupling), all on one structure. The junction's potential comes from a slab of 198 atoms, with about 15 Å or more of each crystal, k-points that span 38 Å or more, a Gaussian smearing of 0.1 eV and no search for lower electronic states. Each crystal's potential comes from a bulk run of its own. The plane waves fade out smoothly around 570 eV in r²SCAN, 510 eV in PBEsol, 570 eV in LAK and 510 eV in PBEsol+SOC. The conductance per area, G, is averaged over the electrons' energies at 300 K, with the atoms at rest, and is summed over 74 inequivalent k-points in r²SCAN, on a fixed mesh of 12×12. With G₁ and G₂ the perfect crystals' ballistic conductances, the specific resistance is 1/G − (1/G₁ + 1/G₂)/2, a formula that takes the arriving electrons' directions to be randomised. 1 fΩ m² is 10⁻¹⁵ Ω m².", "adhesion": "The work of separation is the least that was found for a cut at the join, with the foreign atoms free to take any place on either face, so a fast crack may need more. The leads' atoms only relax after each such move, though that can rebuild a face. None comes from or goes to the bulk on parting, so the faces keep any vacancies of the join. The potentials relaxed 690 partings, and r²SCAN their best 6. Those came from two independent searches, whose works differed by 0.04 J/m² (1.5%). They tried other places for the foreign atoms only in cuts that ran among them or within about a plane of the nearest, though then from any depth, and only relaxed the other cuts. Each half keeps the stack's plane lattice, and was shaken and relaxed by r²SCAN, with no other search for reconstructions. The energies are single points with 24 k-points and 0.15 eV of smearing, extrapolated to none, each with a search for lower electronic states, which tries other magnetic orders in r²SCAN only. PBEsol and RPBE use r²SCAN's structures, scaled evenly to their own mean volume of the two leads."}, "checks_and_errors": {"resistance": "This method missed its lab check. On sharp joins of 27 pairs of elemental metals, the main method differed from the resistances measured in cold, mostly sputtered multilayers by a factor of 1.8 on average, with 16 too high, and several off by over threefold. A magnet counted by a quarter of the sum of its two spins' resistances. Without the 4 pairs that mix most in those samples the mean factor was 1.6. Where two pairs' measurements differ by over 75%, it ordered them rightly 83% of the time. Through a layer of h-BN it was many orders of magnitude under the one measurement, whose transferred sheet may not have been in clean contact. We found no usable measurement for a conducting liner, a residue or a compound's join. As a second code, SIESTA with TBtrans repeated 88 of our smaller junctions in PBEsol, on the same structures and by the same formula. Of those, 53 had a liner or residue, and 81 were drawn at random. It gave no result on 2 more. It hadn't finished 2 more. Our DFT code's whole resistance differed from SIESTA's by a median 1.9%, and by at most 17%.", "adhesion": "Works of adhesion missed our lab check, on 12 similar pairs, nearly all with Cu. Clean cells at 0 K differed from the measurements, most of which were made hot, by 99% of their size on average (10 too high).", "our_tests_of_these_stacks": "In 12 stacks, longer leads with refined k-points moved the resistance by under 4%, but by 9% through graphene. In eight, denser k-points moved the work by under 1%. The structure is far less sure. Nearly tied forms have differed twofold in resistance. In ten such joins a repeat of 1.6 to 2 times the area, with nearly the same amount, changed the resistance by a median 11% and by up to 33%. It changed the work by a median 11% and by up to 43%, except that the weakest join's doubled. Those changes include any misses of the searches. In 12 drawn at random, a search of twice the effort from another seed ended over 0.01 J/m² lower twice and higher twice, by up to 0.09 J/m² (about 4% of a typical work). ", "limits": "A join with foreign atoms is in the lowest form that was found with the conductors' faces free to rearrange, and not as a process would leave it. Leads of one conductor are aligned or twinned, so their clean join has no ordinary grain boundary and little or no resistance, whereas two conductors' has its own. The repeat is too small for wide islands. Semilocal functionals can make an oxide or a halide conduct too well."}, "layers_in_r²SCAN": {"lower PtSi": {"crystal": "MnP type", "axes_of_its_indices_A": [5.6, 3.6, 6.0], "surface_cells": 2, "principal_strains_in_the_plane_percent": [0.0, 0.0], "strain_along_the_normal_percent": 0.0}, "O": {"atoms": {"O": 2}, "atoms_per_nm2": 3.0, "range_of_their_heights_A": 0.44}, "upper PtSi": {"crystal": "MnP type", "axes_of_its_indices_A": [5.6, 3.6, 6.0], "surface_cells": 2, "principal_strains_in_the_plane_percent": [0.0, 0.0], "strain_along_the_normal_percent": 0.0, "least_angle_between_its_closest_rows_and_those_of_the_crystal_below_deg": 0}, "the_conductor's_atoms_at_the_join_beyond_two_perfect_faces": 4}, "resistance": {"by_method": {"r²SCAN": {"specific_resistance_fOhm_m2": 2.36, "conductance_per_fOhm_m2": 0.2133, "perfect_crystal's_ballistic_conductance_per_fOhm_m2": 0.429, "percent_of_channels_reflected": 50.3, "change_in_the_resistance_on_every_other_k_point_percent": -3.7}, "PBEsol": {"specific_resistance_fOhm_m2": 2.33, "conductance_per_fOhm_m2": 0.2153, "perfect_crystal's_ballistic_conductance_per_fOhm_m2": 0.431, "percent_of_channels_reflected": 50.1, "change_in_the_resistance_on_every_other_k_point_percent": -3.6}, "LAK": {"specific_resistance_fOhm_m2": 2.41, "conductance_per_fOhm_m2": 0.2102, "perfect_crystal's_ballistic_conductance_per_fOhm_m2": 0.426, "percent_of_channels_reflected": 50.6, "change_in_the_resistance_on_every_other_k_point_percent": -3.6}, "PBEsol+SOC": {"specific_resistance_fOhm_m2": 2.4, "conductance_per_fOhm_m2": 0.2045, "perfect_crystal's_ballistic_conductance_per_fOhm_m2": 0.402, "percent_of_channels_reflected": 49.1, "program's_estimate_of_the_k_sum's_error_in_the_conductance_percent": 0.8}}, "range_across_methods_as_percent_of_their_mean": 3.5, "what_it_adds_to_a_via_of_10_by_10_nm_in_r²SCAN_ohm": 23.6}, "adhesion": {"the weakest cut": {"work_of_separation_J_m2": {"r²SCAN": 2.46, "PBEsol": 2.64, "RPBE": 1.78}, "O_atoms_on_each_half": {"lower": 2, "upper": 0}, "outer_layers_of_each_relaxed_half_ending_at_its_face": {"lower": "4 Pt + 3 Si / 4 Pt + 3 Si / 2 O + 1 Si (over 0.6 Å)", "upper": "4 Pt + 4 Si / 7 Si + 6 Pt (over 1.8 Å)"}, "work_functions_of_the_parted_faces_in_r²SCAN_eV": {"lower half": 5.12, "upper half": 4.7}}}, "other_low_forms": [{"r²SCAN_energy_over_the_given_form_J_m2": 0.036, "r²SCAN_specific_resistance_fOhm_m2": 1.98}, {"r²SCAN_energy_over_the_given_form_J_m2": 0.038, "r²SCAN_specific_resistance_fOhm_m2": 2.09}], "with_copper_for_comparison": {"Cu(111) | about 3 O atoms per nm² | Cu(111)": {"specific_resistance_fOhm_m2": {"r²SCAN": 0.345, "PBEsol": 0.337, "LAK": 0.352}, "work_of_separation_J_m2": {"r²SCAN": 2.54, "PBEsol": 2.65, "RPBE": 1.66}}}, "bonds_and_charges_in_r²SCAN": {"O": {"its_atoms": {"O": {"atoms": 2, "mean_bader_charge_e": -1.73}}, "their_neighbours": {"O-O": {"shortest_A": 2.35}, "O-Si": {"shortest_A": 1.63, "within_2.12_A": {"for_each_atom": 2.5, "mean_A": 1.72}}, "O-Pt": {"shortest_A": 3.06}}, "the_leads'_atoms_within_its_range_of_heights": {"Pt": {"atoms": 2, "mean_bader_charge_e": -1.6}, "Si": {"atoms": 4, "mean_bader_charge_e": 1.49}}, "the_leads'_atoms_that_it_touches_beyond_that_range": {"Si": {"atoms": 2, "mean_bader_charge_e": 2.02}}}, "the leads' deeper relaxed planes": {"lower PtSi": {"Pt": {"atoms": 12, "mean_bader_charge_e": -1.2}, "Si": {"atoms": 12, "mean_bader_charge_e": 1.24}}, "upper PtSi": {"Si": {"atoms": 12, "mean_bader_charge_e": 1.23}, "Pt": {"atoms": 12, "mean_bader_charge_e": -1.19}}}, "net_bader_charge_e_per_nm2": {"O": -5.2}}, "notes": ["From the bottom up, the repeat's layers of atoms around the O are 4 Pt + 4 Si / 4 Pt + 3 Si / 4 Si + 2 O + 2 Pt / 4 Pt + 3 Si / 4 Pt + 4 Si, with 1.8, 1.6, 1.8 and 1.7 Å between their mean heights. The plane there that the fewest bonds between the leads' atoms cross has 75% as many as in the lower crystal, counting a bond as fading from 2.49 to 2.78 Å.", "On parting, 5 Si of the leads moved by over 1 Å (up to 1.8), and the work includes whatever that rebuilding gains."], "structure": {"about": "The relaxed slab. Its first 24 atoms and its next 24 are perfect crystal, which the lower and the upper lead continue.", "cell_A": [[8.1829, 0.0, 0.0], [0.4734, 8.1692, 0.0], [0.0, 0.0, 39.0]], "atoms_A": [["Pt", 7.396, 1.799, 10.11], ["Pt", 3.541, 5.884, 10.11], ["Pt", 1.628, 0.217, 10.11], ["Pt", 5.956, 4.301, 10.11], ["Si", 5.935, 6.717, 10.11], ["Si", 1.607, 2.633, 10.11], ["Si", 4.985, 1.96, 10.11], ["Si", 1.13, 6.044, 10.11], ["Pt", 5.772, 0.16, 8.305], ["Pt", 1.917, 4.245, 8.305], ["Pt", 3.357, 1.743, 8.305], ["Pt", 7.685, 5.827, 8.305], ["Si", 7.706, 3.412, 8.305], ["Si", 3.852, 7.496, 8.305], ["Si", 0.0, 0.0, 8.305], ["Si", 4.328, 4.084, 8.305], ["Pt", 7.396, 1.799, 6.5], ["Pt", 3.541, 5.884, 6.5], ["Pt", 1.628, 0.217, 6.5], ["Pt", 5.956, 4.301, 6.5], ["Si", 5.935, 6.717, 6.5], ["Si", 1.607, 2.633, 6.5], ["Si", 4.985, 1.96, 6.5], ["Si", 1.13, 6.044, 6.5], ["Si", 4.886, 1.958, 27.741], ["Si", 1.031, 6.042, 27.741], ["Si", 5.836, 6.715, 27.741], ["Si", 1.507, 2.63, 27.741], ["Pt", 1.528, 0.214, 27.741], ["Pt", 5.856, 4.299, 27.741], ["Pt", 7.296, 1.797, 27.741], ["Pt", 3.442, 5.881, 27.741], ["Si", 8.083, -0.002, 29.546], ["Si", 4.229, 4.082, 29.546], ["Si", 7.607, 3.409, 29.546], ["Si", 3.752, 7.494, 29.546], ["Pt", 3.258, 1.741, 29.546], ["Pt", 7.586, 5.825, 29.546], ["Pt", 5.673, 0.158, 29.546], ["Pt", 1.818, 4.243, 29.546], ["Si", 4.886, 1.958, 31.352], ["Si", 1.031, 6.042, 31.352], ["Si", 5.836, 6.715, 31.352], ["Si", 1.507, 2.63, 31.352], ["Pt", 1.528, 0.214, 31.352], ["Pt", 5.856, 4.299, 31.352], ["Pt", 7.296, 1.797, 31.352], ["Pt", 3.442, 5.881, 31.352], ["Pt", 7.463, 1.867, 17.162], ["Pt", 3.356, 5.923, 17.248], ["Pt", 1.692, 0.296, 17.238], ["Pt", 1.839, 4.294, 19.003], ["Si", 6.632, 6.692, 17.612], ["Si", 1.584, 2.717, 17.223], ["Si", 5.045, 1.999, 17.197], ["Si", 7.734, 3.545, 18.933], ["Pt", 5.757, 0.101, 15.79], ["Pt", 1.881, 4.257, 15.385], ["Pt", 3.402, 1.774, 15.361], ["Pt", 7.635, 5.888, 15.348], ["Si", 7.726, 3.511, 15.476], ["Si", 3.871, 7.522, 15.58], ["Si", 0.519, 8.106, 15.575], ["Si", 4.313, 4.161, 15.52], ["Pt", 7.403, 1.763, 13.802], ["Pt", 3.558, 5.917, 13.739], ["Pt", 1.642, 0.21, 13.642], ["Pt", 5.935, 4.287, 13.631], ["Si", 5.921, 6.749, 13.807], ["Si", 1.597, 2.605, 13.707], ["Si", 5.016, 1.976, 13.652], ["Si", 1.145, 6.078, 13.718], ["Pt", 5.759, 0.157, 11.977], ["Pt", 1.893, 4.242, 11.936], ["Pt", 3.348, 1.756, 11.864], ["Pt", 7.693, 5.841, 11.895], ["Si", 7.682, 3.394, 11.942], ["Si", 3.858, 7.493, 11.914], ["Si", 8.161, 0.004, 11.903], ["Si", 4.299, 4.094, 11.882], ["Si", 5.0, 1.969, 20.65], ["Si", 3.927, 7.588, 18.864], ["Si", 5.821, 6.617, 20.648], ["Si", 1.537, 2.617, 20.653], ["Pt", 1.617, 0.169, 20.453], ["Pt", 6.0, 4.268, 20.577], ["Pt", 7.426, 1.794, 20.707], ["Pt", 3.493, 5.916, 20.694], ["Si", 8.626, 8.032, 22.158], ["Si", 4.231, 4.092, 22.341], ["Si", 7.666, 3.484, 22.38], ["Si", 3.722, 7.554, 22.358], ["Pt", 3.254, 1.765, 22.412], ["Pt", 7.535, 5.877, 22.407], ["Pt", 5.682, 0.17, 22.259], ["Pt", 1.806, 4.266, 22.454], ["Si", 4.912, 1.953, 24.163], ["Si", 1.028, 6.062, 24.095], ["Si", 5.86, 6.721, 24.113], ["Si", 1.504, 2.618, 24.153], ["Pt", 1.505, 0.207, 24.127], ["Pt", 5.835, 4.276, 24.189], ["Pt", 7.319, 1.798, 24.117], ["Pt", 3.46, 5.925, 24.153], ["Si", 8.075, -0.002, 25.933], ["Si", 4.207, 4.09, 25.961], ["Si", 7.596, 3.403, 25.931], ["Si", 3.758, 7.5, 25.95], ["Pt", 3.239, 1.748, 25.948], ["Pt", 7.59, 5.835, 25.931], ["Pt", 5.669, 0.167, 25.926], ["Pt", 1.801, 4.249, 25.938], ["Si", 4.261, 4.137, 18.881], ["Pt", 3.425, 1.824, 18.902], ["O", 5.659, 7.268, 19.007], ["Pt", 6.009, 4.407, 17.269], ["Si", 1.35, 6.64, 18.798], ["O", 7.942, 6.887, 18.569]]}, "run_times": ["r²SCAN relaxation of a bulk crystal, in our DFT code (8 atoms): 27 s on 16 vCPUs (AMD EPYC).", "r²SCAN relaxation of the bulk crystals on their common plane lattice, in our DFT code (8 atoms): 110 s on 16 vCPUs (Intel Xeon).", "search for the stack's forms with the learned potentials PET-MAD-XS and PET-MAD, 7 runs (114 to 118 atoms): 1,408 to 5,187 s each on 16 vCPUs (AMD EPYC).", "r²SCAN relaxation of the stack, in our DFT code, 13 runs (114 to 120 atoms): 626 to 2,141 s each on 16 vCPUs (AMD EPYC, Intel Xeon).", "r²SCAN single point of a strained bulk crystal, in our DFT code (8 atoms): 144 s on 16 vCPUs (Intel Xeon).", "r²SCAN single point, in our DFT code, 3 runs (118 atoms): 55 to 59 s each on one H100.", "search for the weakest cut with the learned potentials PET-MAD-XS and PET-MAD, 2 runs (118 atoms): 358 to 391 s each on 16 vCPUs (AMD EPYC).", "r²SCAN relaxation of one of the parted halves, in our DFT code, 12 runs (55 to 63 atoms): 186 to 465 s each on 16 vCPUs (Intel Xeon).", "r²SCAN single point, in our DFT code, 2 runs (57 to 61 atoms): 577 to 643 s each on 16 vCPUs (AMD EPYC).", "PBEsol relaxation of a bulk crystal, in our DFT code (8 atoms): 21 s on 16 vCPUs (AMD EPYC).", "PBEsol single point, in our DFT code, 2 runs (57 to 61 atoms): 281 to 965 s each on 16 vCPUs (AMD EPYC, Intel Xeon).", "RPBE relaxation of a bulk crystal, in our DFT code (8 atoms): 25 s on 16 vCPUs (AMD EPYC).", "RPBE single point, in our DFT code, 2 runs (57 to 61 atoms): 293 to 413 s each on 16 vCPUs (AMD EPYC, Intel Xeon).", "PBEsol single point, in our DFT code (118 atoms): 33 s on one H100.", "RPBE single point, in our DFT code (118 atoms): 29 s on one H100.", "r²SCAN transmission in our DFT code, 3 runs (198 atoms): 92 to 98 s each on one H100.", "PBEsol transmission in our DFT code (198 atoms): 76 s on one H100.", "LAK transmission in our DFT code (198 atoms): 104 s on one H100.", "PBEsol+SOC transmission in our DFT code, 2 runs (198 atoms): 459 to 1,881 s each on one H100."]}